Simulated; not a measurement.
{"formula": "Cu3Sn", "space_group": "P6_3/mmc", "property": "dilute substitutional solute", "of": {"solute": "Ta"}, "method": {"name": "r²SCAN supercell, relaxed in a fixed cell and corrected for its strain", "program": "dft", "known_error": "In pure non-magnetic metals, plain r²SCAN missed 22 measured heats of solution by 0.13 eV on average and up to 0.5, 32 changes of volume by 0.6 Å³ and up to 3.8, with transition metals' the worst, and 18 bindings with a vacancy by 0.07 eV and up to 0.2, and all three heats at saturation were 0.3 to 0.7 eV too high; no compound was checked."}, "notes": ["One atom of Ta took the place of one of Cu or Sn in a supercell of 48 atoms that repeats every 9.5 Å, and the atoms were relaxed in the fixed cell. Each of two unlike sites was calculated.", "The values leave out spin–orbit coupling.", "The remaining notes are on the crystal's structure and ground state.", "r²SCAN puts grey tin, the reference for Sn, about 0.1 eV per atom too far below white tin, the metal (against the real difference in Mehl et al., arXiv:2010.07168). So a metal's formation energy can be about 0.1 eV too high for each Sn atom, as our fit to measured intermetallics also finds, with a wide scatter. That changes its energy above the hull only where elemental Sn is a competing phase."], "values": {"replaces": "Cu", "heat_of_solution_from_its_element_eV": 1.12, "chemical_potential_of_the_replaced_atom_for_that_heat_from_its_element_eV": 0.0, "heat_of_solution_at_saturation_eV": 1.23, "change_of_volume_Å3_per_solute_atom": 9.0}, "structure": {"cell": {"a": 5.512, "c": 4.27}, "sites": [["Cu", "6h", 0.8446, 0.6892, 0.25], ["Sn", "2c", "1/3", "2/3", 0.25]], "relaxed_in": "r²SCAN", "starting_structure": "a calculated one from the Materials Project"}, "ground_state": {"method": "r²SCAN", "program": "dft", "energy_above_hull_meV_per_atom": 26, "magnetic_order": "none"}, "notes_on_the_results": {"notes": ["Its heat of solution on Cu is 1.12 eV, counted from bcc Ta (space group Im-3m). By these energies the host lies above a mixture of other phases, and so can't grow in equilibrium. The conditions that those would set stand in for its growth, with a chemical potential, counted from the element at 0 K, of 0.00 eV for Cu. The heat would be 1.22 eV on Sn. At saturation the heat on Cu is 1.23 eV, with chemical potentials, counted from the elements at 0 K, of −0.11 eV for Ta and 0.00 eV for Cu, in equilibrium with elemental Cu, elemental Sn and solid Ta₁₃Sn₃ from our own calculations. That heat depends on how stable solid Ta₁₃Sn₃ really is, for which only a predicted structure was used. The higher the heat at saturation, the less dissolves. The host lies 26 meV per atom above its competing phases of other formulas, and is taken as level with them for the chemical potentials, which is a convention: setting them by the host and some of those phases could move a heat by many times that much.", "With the Ta on Cu, relaxing moves the nearest atoms: 8 Cu by 0.04 Å outwards on average; 4 Sn by 0.09 Å outwards on average. The Ta ends 0.07 Å off the site, and as nearest neighbours has 8 Cu at 2.67 to 2.86 Å and 4 Sn at 2.80 to 2.83 Å. By the cell's stress and the host's bulk modulus, each atom of Ta would swell the crystal by 9.0 Å³, or 64% of a mean atom's volume. For the fixed cell's strain, 0.03 eV has been taken off its energy there. For a large misfit, larger cells changed the heats by up to 0.2 eV in our three tests, and may change them by more. The Ta has next to no moment.", "On Sn the Ta would change the volume by −3.5 Å³, and has 12 Cu at 2.69 Å.", "No site between the atoms was calculated. Each cell was relaxed again after the Ta had been pushed 0.3 Å off its place, so that no symmetry could hold it. That gained no more than 0.02 eV. A lower form may still have been missed. Zero-point motion and the entropy of vibrations are left out."]}, "run_times": {"this_property": ["Choice of a supercell: 2 s on 16 vCPUs (Intel Xeon).", "r²SCAN single point, 3 runs (8 atoms, 1,296 k-points): 19 to 21 s each on 4 vCPUs (AMD EPYC), summing to 59 s.", "r²SCAN single point, 4 runs (48 atoms): from 45 s (3×3×3 k-mesh, spin-polarised) to 4.1 min (6×6×6 k-mesh) on 16 vCPUs (AMD EPYC), summing to 8.2 min.", "r²SCAN relaxation in a fixed cell, 6 runs (48 atoms, 3×3×3 k-mesh): from 34 s (4 steps) to 1.9 min (5 steps) on 16 vCPUs (AMD EPYC), summing to 6.9 min.", "Together these used 4.1 vCPU-hours.", "Its runs, timed or not, include those on the perfect crystal, but not any shared ones behind its elements' energies and its competing phases."]}}